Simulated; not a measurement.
{"material": "amorphous In₂O₃", "defect": "interstitial H", "method": "These results are calculated by density functional theory, in the hybrid HSE06 unless a key names another functional. The film is modelled by 6 periodic cells, with no surface, which were chosen from 8 for a low energy and a wide gap. First the learned potential PET-MAD-S 1.6 quenched them from the melt at about 60 K/ps, with springs to keep hot anions from pairing. r²SCAN then aged each by keeping whichever of over 100 local disturbances lowered it, and r²SCAN+rVV10 relaxed it to zero stress. Plain r²SCAN then relaxed its atoms once more. Each site is a random hollow of a cell. The film only relaxes about the defect, and isn't melted or annealed with it, so an impurity that was there during growth may be bonded otherwise. The search can move the defect by a bond or more, and to another place at each charge. Our plane-wave PAW DFT code relaxed each charge at fixed volume and spin, first in r²SCAN (500 eV) from distorted starts and from the neighbouring charges' structures, and then in HSE06 (450 eV) from the best of those, at the k-point (¼, ¼, ¼), with Γ too for the band edges. Spin–orbit coupling and zero-point motion are left out. Charged cells have Kumagai and Oba's correction, and vertical levels that of Gake et al., both in our own code, with the film's dielectric constants from perturbation theory in r²SCAN, at Γ in one to three of its cells.", "known_error": "In our tests, mostly on vacancies, H and main-group guests in oxides and nitrides, a site's thermodynamic level in HSE06 moved by 0.05 eV in VASP at the same structures (root mean square), by 0.2 in a cell four times as large, and by 0.2 with 60% more starts, which moved a mean of six sites by 0.1. Most hardly moved, and a few by 1 eV or more. Those starts moved HSE06's vertical levels by 0.4 eV, and formation energies in both HSE06 and r²SCAN by 0.2, apart from two sites in Si₃N₄. Where we compared them, HSE06's gaps of such cells lay from about 1.5 eV under measured ones (SiO₂ and AlN) to about 1 over (Nb₂O₅), so whether a level near an edge is in a real film's gap isn't settled.", "check_against_measurements": "In HSE06, eleven vertical levels in amorphous oxides were 0.9 eV from measured absorption, photoemission and detrapping energies (root mean square), which misses our bar of 0.6, though an absorption also has the attraction that these leave out. The error in a change was 1.2 eV, against 2.1 for predicting none. HSE06's thermodynamic levels in two silicate glasses failed against redox potentials in melts: under 80% of pairs were in order, and changes were worse than predicting none. A melt compensates each charge and these cells don't, and the errors follow the defect's charge, by about 1 eV for each unit.", "definitions": "A level is the Fermi level at which two relaxed charges are equal in energy, whatever barrier lies between them. A vertical level keeps the atoms of its first charge, and has no attraction between electron and hole. Each method's edges are its own highest filled and lowest empty levels of the same cell with nothing added. They can be tail states, and they and the film's own traps can lie on the miscoordinated atoms that a fast quench leaves. U is the level at which a charge gains an electron less that at which it loses one. It is given only at sites where every carrier is on or beside the defect, so its mean needn't be the difference of the mean levels. A carrier counts as spread if under about half of it lies in a sphere of 15 atoms' volume. So small a cell can't hold a shallow, hydrogen-like state. A state with no unpaired electron is spin-restricted. Each method has its own state of each charge, which is the lowest that it found, except that one with a spread carrier has to be 0.7 eV lower to count, and one with a carrier trapped elsewhere 0.5 eV. Charges that weren't tried can be lower, as the film itself can trap further carriers. A bond is any contact within 0.45 Å of the covalent radii's sum that no third atom bridges at over 80°. Formation energies have the Fermi level at the method's own valence edge, and exchange atoms with H₂ molecules. They leave out what the glass itself gained, where undoing the defect shows a gain. An atom's spin or share is that in its Voronoi cell.", "charges_tried": ["+1", "0", "−1"], "site": "3 of 6", "place_angstrom": [4.55, 10.06, 3.6], "the_host_cells_atoms_by_number_of_bonds_in_r2scan": {"In": {"5": 12, "6": 27, "7": 3}, "O": {"3": 9, "4": 54}}, "structure_before_relaxing_made_from_the_r2scan_host": {"lattice_angstrom": [[11.157, -0.24, 0.018], [-0.244, 11.034, -0.193], [0.017, -0.194, 11.084]], "positions_angstrom": {"In1": [0.47, 8.95, 3.51], "In2": [3.55, 8.64, 10.26], "In3": [1.09, 5.48, 7.4], "In4": [9.21, 4.5, 9.95], "In5": [7.95, 6.46, 6.85], "In6": [1.01, 10.67, 9.83], "In7": [0.74, 6.39, 1.38], "In8": [0.86, 4.03, 4.41], "In9": [8.56, 1.21, 9.35], "In10": [11.67, 1.39, 7.48], "In11": [6.11, 6.5, 10.21], "In12": [6.25, 3.25, 8.93], "In13": [3.61, 3.58, 2.26], "In14": [5.99, 6.28, 3.59], "In15": [4.14, 3.35, 5.49], "In16": [9.55, 10.64, 0.84], "In17": [5.46, 0.88, 3.47], "In18": [9.49, 3.65, 6.98], "In19": [9.84, 6.18, 4.03], "In20": [6.58, 3.97, 1.04], "In21": [2.51, 0.36, 5.22], "In22": [7.52, 0.49, 6.23], "In23": [6.46, 9.7, 0.56], "In24": [8.75, 7.3, 1.02], "In25": [5.17, 8.95, 5.55], "In26": [7.95, 8.87, 3.91], "In27": [1.12, 2.9, 10.88], "In28": [4.37, 0.89, 0.36], "In29": [7.74, 9.24, 8.67], "In30": [1.61, 0.7, 2.09], "In31": [5.0, 0.0, 8.32], "In32": [10.63, 7.41, 9.22], "In33": [3.22, 5.49, 10.63], "In34": [4.6, 6.03, 7.37], "In35": [2.7, 6.57, 4.72], "In36": [7.37, 3.56, 4.64], "In37": [2.17, 9.01, 7.15], "In38": [3.51, 8.71, 2.14], "In39": [9.76, 3.06, 2.04], "In40": [10.11, 0.87, 4.12], "In41": [3.2, 2.87, 8.47], "In42": [10.21, 9.56, 6.38], "O43": [4.48, 7.74, 3.77], "O44": [10.48, 7.41, 2.28], "O45": [2.34, 7.29, 11.41], "O46": [11.59, 2.15, 3.17], "O47": [0.45, 10.48, 7.79], "O48": [2.77, 2.06, 6.6], "O49": [2.87, 4.49, 3.97], "O50": [7.67, 5.64, 0.16], "O51": [9.03, -0.25, 7.83], "O52": [0.63, 6.06, 5.23], "O53": [3.76, 10.48, 6.22], "O54": [8.0, 10.67, 10.46], "O55": [8.98, 1.17, 2.35], "O56": [1.64, 1.67, 9.26], "O57": [5.71, 4.85, 5.12], "O58": [0.26, 1.12, 0.41], "O59": [8.79, 10.46, 4.99], "O60": [6.82, 1.4, 8.03], "O61": [1.27, 7.44, 8.21], "O62": [9.19, 7.98, 7.71], "O63": [7.86, 4.43, 8.14], "O64": [9.8, 8.12, 4.79], "O65": [3.57, 1.82, 3.9], "O66": [5.04, 8.04, 0.63], "O67": [2.92, 9.96, 8.8], "O68": [5.2, 10.19, 10.09], "O69": [8.83, 2.22, 5.49], "O70": [5.4, 2.26, 1.7], "O71": [1.91, 7.46, 2.98], "O72": [3.68, 7.68, 6.34], "O73": [5.12, 5.07, 2.12], "O74": [2.73, 2.16, 1.0], "O75": [2.94, 5.16, 6.44], "O76": [2.05, 4.72, 1.01], "O77": [7.92, 3.87, 2.69], "O78": [4.59, 1.72, 9.54], "O79": [6.85, 7.59, 5.31], "O80": [4.83, 3.87, 7.57], "O81": [2.47, 10.46, 0.33], "O82": [7.9, 6.83, 2.96], "O83": [4.1, 6.83, 9.28], "O84": [-0.35, 10.62, 2.59], "O85": [10.3, 5.34, 8.24], "O86": [6.23, 9.78, 7.26], "O87": [6.24, 10.34, 4.36], "O88": [10.07, 2.36, 8.57], "O89": [10.81, 4.73, 2.88], "O90": [7.68, 2.82, 10.48], "O91": [2.0, 4.4, 9.26], "O92": [10.4, 3.61, 0.18], "O93": [8.73, 5.08, 5.48], "O94": [10.6, 9.11, 10.46], "O95": [0.36, 3.59, 6.43], "O96": [6.38, 6.82, 8.09], "O97": [7.57, 8.02, 10.38], "O98": [6.04, 2.02, 5.14], "O99": [8.12, 9.28, 1.8], "O100": [5.14, -0.52, 1.96], "O101": [1.11, 9.32, 5.44], "O102": [5.18, 4.52, 10.42], "O103": [0.42, 0.77, 5.58], "O104": [10.32, 6.18, 10.9], "O105": [2.32, 10.29, 3.16], "H106": [4.55, 10.06, 3.6]}}, "gap_in_hse06_ev": 2.2, "gap_in_r2scan_ev": 1.2, "levels": [{"charges": "+1/0", "above_valence_edge_in_hse06_ev": null, "below_conduction_edge_in_hse06_ev": null, "notes_on_hse06": ["Here there is no value, as a carrier is spread over the cell at charge 0."]}, {"charges": "0/−1", "above_valence_edge_in_hse06_ev": null, "below_conduction_edge_in_hse06_ev": null, "notes_on_hse06": ["Here there is no value, as a carrier is spread over the cell at charge 0 and −1."]}], "gained_by_the_glass_itself_in_hse06_ev": 0.04, "states_in_hse06": [{"charge": "+1", "unpaired_electrons": 0, "carriers": "on or beside the defect", "lowest_of_the_charges_tried_at_fermi_levels": "throughout the gap", "formation_energy_in_hse06_ev": -3.74, "formation_energy_in_r2scan_ev": -2.79, "correction_included_in_hse06_ev": 0.06, "bonds_of_the_added_H": "O at 0.97 Å", "unpaired_electrons_tried_in_either_method": [0], "starts": {"HSE06": 1, "r²SCAN": 22}, "largest_force_ev_per_angstrom": 0.024, "relaxed_positions_of_atoms_that_moved_over_0.15_angstrom": {"In2": [3.64, 8.86, 10.54], "In3": [0.92, 5.35, 7.22], "In7": [0.59, 6.13, 1.37], "In8": [0.97, 4.07, 4.31], "In10": [11.25, 1.44, 7.48], "In11": [6.02, 6.43, 10.39], "In13": [3.46, 4.15, 1.98], "In14": [6.12, 6.33, 3.75], "In15": [4.18, 3.5, 5.52], "In17": [5.32, 0.84, 3.36], "In18": [9.33, 3.69, 6.94], "In21": [2.54, 0.27, 5.48], "In22": [7.38, 0.58, 6.11], "In23": [6.62, 9.76, 0.54], "In27": [0.99, 2.88, 10.69], "In28": [4.31, 1.32, 0.41], "In29": [7.3, 8.98, 8.75], "In30": [1.65, 0.94, 2.09], "In32": [10.65, 7.58, 9.15], "In33": [2.45, 5.91, 9.97], "In35": [2.62, 6.88, 4.87], "In37": [2.22, 8.78, 7.32], "In38": [3.65, 7.41, 2.0], "In41": [3.11, 2.71, 8.36], "In42": [10.03, 9.55, 6.51], "O43": [4.48, 7.63, 3.95], "O44": [10.62, 7.32, 2.34], "O47": [0.37, 9.55, 7.95], "O48": [2.9, 2.09, 6.43], "O49": [2.92, 3.56, 3.88], "O51": [9.56, 0.21, 7.79], "O53": [3.82, 10.45, 6.36], "O54": [8.12, 10.57, 10.35], "O56": [1.46, 1.5, 9.03], "O61": [1.41, 7.05, 8.42], "O62": [9.0, 8.13, 7.8], "O64": [9.94, 8.21, 4.81], "O65": [3.21, 0.49, 3.55], "O66": [5.12, 8.15, 0.72], "O68": [5.5, 9.77, 9.74], "O70": [5.11, 2.67, 1.88], "O71": [2.24, 6.11, 2.9], "O72": [3.86, 7.72, 6.55], "O73": [5.07, 5.54, 2.06], "O74": [2.59, 2.46, 0.94], "O75": [2.93, 5.26, 6.25], "O76": [1.98, 4.85, 0.51], "O81": [2.58, 10.82, 0.31], "O84": [-0.12, 10.69, 2.65], "O85": [10.11, 5.53, 8.02], "O86": [6.42, 9.92, 7.09], "O88": [9.95, 2.69, 8.74], "O91": [1.77, 4.2, 8.93], "O92": [10.43, 3.77, 0.29], "O94": [10.74, 9.09, 10.63], "O95": [0.19, 3.49, 6.3], "O97": [7.56, 7.92, 10.54], "O98": [5.84, 2.03, 4.99], "O100": [5.56, 0.06, 1.51], "O101": [1.7, 8.87, 5.25], "O102": [5.29, 4.43, 10.46], "O103": [0.47, 0.41, 5.78], "O105": [2.38, 9.01, 2.59], "H106": [2.81, 9.84, 2.87]}}, {"charge": "0", "unpaired_electrons": 1, "carriers": "some spread over the cell", "bonds_of_the_added_H": "O at 0.97 Å", "atoms_with_most_spin": [{"atom": "In21", "spin": 0.02, "from_the_added_atom_angstrom": 2.9, "bonds": "O at 2.06, O at 2.06, O at 2.09, O at 2.10, O at 2.51 Å"}], "unpaired_electrons_tried_in_either_method": [1], "starts": {"HSE06": 2, "r²SCAN": 26}, "largest_force_ev_per_angstrom": 0.016, "relaxed_positions_of_atoms_that_moved_over_0.15_angstrom": {"In2": [3.64, 8.86, 10.54], "In3": [0.92, 5.35, 7.22], "In7": [0.59, 6.13, 1.36], "In8": [0.97, 4.07, 4.31], "In10": [11.25, 1.44, 7.47], "In11": [6.02, 6.43, 10.39], "In13": [3.46, 4.15, 1.98], "In14": [6.12, 6.33, 3.75], "In15": [4.18, 3.5, 5.52], "In17": [5.32, 0.84, 3.36], "In18": [9.32, 3.69, 6.94], "In21": [2.54, 0.27, 5.47], "In22": [7.37, 0.59, 6.1], "In23": [6.62, 9.76, 0.54], "In27": [0.99, 2.88, 10.69], "In28": [4.3, 1.32, 0.41], "In29": [7.3, 8.98, 8.74], "In30": [1.65, 0.94, 2.09], "In32": [10.65, 7.58, 9.15], "In33": [2.46, 5.91, 9.96], "In35": [2.62, 6.88, 4.86], "In37": [2.22, 8.78, 7.32], "In38": [3.65, 7.4, 1.99], "In41": [3.11, 2.71, 8.36], "In42": [10.03, 9.56, 6.51], "O43": [4.48, 7.63, 3.95], "O44": [10.62, 7.32, 2.34], "O47": [0.37, 9.55, 7.94], "O48": [2.89, 2.09, 6.43], "O49": [2.92, 3.56, 3.88], "O51": [9.57, 0.21, 7.8], "O53": [3.82, 10.45, 6.36], "O54": [8.12, 10.58, 10.35], "O56": [1.46, 1.5, 9.03], "O61": [1.41, 7.05, 8.42], "O62": [9.0, 8.13, 7.8], "O64": [9.94, 8.21, 4.81], "O65": [3.21, 0.49, 3.54], "O66": [5.12, 8.15, 0.72], "O68": [5.5, 9.77, 9.74], "O70": [5.11, 2.67, 1.88], "O71": [2.24, 6.11, 2.9], "O72": [3.87, 7.72, 6.55], "O73": [5.07, 5.54, 2.05], "O74": [2.58, 2.46, 0.94], "O75": [2.93, 5.26, 6.25], "O76": [1.98, 4.85, 0.5], "O81": [2.57, 10.81, 0.31], "O84": [-0.13, 10.69, 2.65], "O85": [10.11, 5.53, 8.01], "O86": [6.42, 9.92, 7.08], "O87": [6.17, 10.34, 4.23], "O88": [9.95, 2.7, 8.74], "O91": [1.76, 4.2, 8.92], "O92": [10.43, 3.77, 0.3], "O94": [10.74, 9.09, 10.63], "O95": [0.19, 3.49, 6.3], "O96": [6.43, 6.92, 8.19], "O97": [7.57, 7.92, 10.54], "O98": [5.84, 2.03, 5.0], "O100": [5.56, 0.06, 1.5], "O101": [1.7, 8.87, 5.24], "O103": [0.46, 0.41, 5.78], "O105": [2.38, 9.01, 2.58], "H106": [2.81, 9.84, 2.87]}}, {"charge": "−1", "unpaired_electrons": 0, "carriers": "some spread over the cell", "bonds_of_the_added_H": "O at 0.97 Å", "unpaired_electrons_tried_in_either_method": [0], "starts": {"HSE06": 1, "r²SCAN": 16}, "largest_force_ev_per_angstrom": 0.017, "relaxed_positions_of_atoms_that_moved_over_0.15_angstrom": {"In2": [3.64, 8.86, 10.54], "In3": [0.92, 5.35, 7.21], "In7": [0.59, 6.12, 1.36], "In10": [11.25, 1.44, 7.47], "In11": [6.02, 6.43, 10.38], "In13": [3.45, 4.15, 1.98], "In14": [6.12, 6.32, 3.75], "In15": [4.17, 3.5, 5.52], "In17": [5.31, 0.85, 3.36], "In18": [9.32, 3.69, 6.94], "In21": [2.53, 0.27, 5.47], "In22": [7.36, 0.59, 6.1], "In23": [6.62, 9.76, 0.55], "In27": [0.98, 2.89, 10.68], "In28": [4.3, 1.31, 0.41], "In29": [7.31, 8.99, 8.74], "In30": [1.64, 0.94, 2.09], "In32": [10.65, 7.58, 9.15], "In33": [2.46, 5.9, 9.95], "In35": [2.61, 6.88, 4.86], "In37": [2.22, 8.77, 7.32], "In38": [3.65, 7.4, 1.99], "In41": [3.11, 2.71, 8.36], "In42": [10.03, 9.56, 6.51], "O43": [4.48, 7.63, 3.94], "O44": [10.62, 7.33, 2.33], "O47": [0.37, 9.55, 7.94], "O48": [2.88, 2.09, 6.43], "O49": [2.91, 3.56, 3.88], "O51": [9.57, 0.21, 7.81], "O53": [3.82, 10.45, 6.35], "O54": [8.12, 10.58, 10.36], "O56": [1.46, 1.49, 9.03], "O61": [1.41, 7.05, 8.42], "O62": [9.0, 8.14, 7.8], "O64": [9.93, 8.21, 4.81], "O65": [3.21, 0.49, 3.54], "O66": [5.12, 8.14, 0.71], "O68": [5.5, 9.77, 9.74], "O70": [5.11, 2.67, 1.89], "O71": [2.24, 6.11, 2.9], "O72": [3.87, 7.72, 6.55], "O73": [5.07, 5.54, 2.05], "O74": [2.58, 2.45, 0.94], "O75": [2.93, 5.26, 6.25], "O76": [1.99, 4.85, 0.5], "O81": [2.57, 10.81, 0.31], "O84": [-0.14, 10.69, 2.64], "O85": [10.1, 5.54, 8.01], "O86": [6.42, 9.92, 7.08], "O87": [6.16, 10.34, 4.22], "O88": [9.95, 2.7, 8.75], "O91": [1.75, 4.2, 8.92], "O92": [10.43, 3.78, 0.29], "O94": [10.74, 9.09, 10.64], "O95": [0.19, 3.49, 6.29], "O96": [6.43, 6.93, 8.19], "O97": [7.57, 7.92, 10.54], "O98": [5.83, 2.03, 5.0], "O100": [5.55, 0.06, 1.5], "O101": [1.7, 8.87, 5.24], "O103": [0.45, 0.41, 5.77], "O105": [2.38, 9.01, 2.58], "H106": [2.81, 9.84, 2.86]}}]}